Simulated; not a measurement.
{"formula": "Cs2Ca2Be3F12", "space_group": "P2_13", "property": "electric field gradients and quadrupole couplings", "method": {"name": "r²SCAN", "program": "dft", "known_error": "In our tests on 74 crystals, 83 quadrupole couplings of various elements lay typically 10% from the measured ones, and within 25% four times in five, though small ones can be far off."}, "notes": ["The gradients are for atoms at rest. Vzz is the tensor's principal value of largest size. A coupling is the size of eQVzz/h, for the isotope's tabulated quadrupole moment Q (Stone, IAEA, INDC(NDS)-0833, 2021). A site's number counts its element's sites in the structure's order.", "The remaining notes are on the crystal's structure and ground state.", "The gap of a halide in r²SCAN is typically 25 to 35% too narrow, by our tests."], "structure": {"cell": {"a": 10.644}, "sites": [["Cs", "4a", 0.0633, 0.0633, 0.0633], ["Cs", "4a", 0.2944, 0.2944, 0.2944], ["Ca", "4a", 0.5808, 0.5808, 0.5808], ["Ca", "4a", 0.8424, 0.8424, 0.8424], ["Be", "12b", 0.0311, 0.7382, 0.1247], ["F", "12b", 0.0032, 0.1004, 0.3475], ["F", "12b", 0.022, 0.9429, 0.7926], ["F", "12b", 0.012, 0.8175, 0.246], ["F", "12b", 0.0801, 0.169, 0.7496]], "relaxed_in": "r²SCAN", "starting_structure": "a measured one from the Crystallography Open Database"}, "values": {"sites": {"Cs1": {"Vzz_1e21_V_per_m2": 0.9, "asymmetry": 0.0, "isotope": "133Cs", "quadrupole_coupling_size_MHz": 0.075, "highest_NQR_line_MHz": 0.016}, "Cs2": {"Vzz_1e21_V_per_m2": 6.21, "asymmetry": 0.0, "isotope": "133Cs", "quadrupole_coupling_size_MHz": 0.515, "highest_NQR_line_MHz": 0.11}, "Ca1": {"Vzz_1e21_V_per_m2": 1.07, "asymmetry": 0.0, "isotope": "43Ca", "quadrupole_coupling_size_MHz": 1.05, "highest_NQR_line_MHz": 0.226}, "Ca2": {"Vzz_1e21_V_per_m2": 0.27, "asymmetry": 0.0, "isotope": "43Ca", "quadrupole_coupling_size_MHz": 0.265, "highest_NQR_line_MHz": 0.057}, "Be": {"Vzz_1e21_V_per_m2": -0.038, "asymmetry": 0.79, "Vzz_axis": "at 21° to its shortest bond (to F)", "isotope": "9Be", "quadrupole_coupling_size_MHz": 0.048, "highest_NQR_line_MHz": 0.027}, "F1": {"Vzz_1e21_V_per_m2": 6.02, "asymmetry": 0.15}, "F2": {"Vzz_1e21_V_per_m2": 6.23, "asymmetry": 0.07}, "F3": {"Vzz_1e21_V_per_m2": 5.76, "asymmetry": 0.04}, "F4": {"Vzz_1e21_V_per_m2": 5.44, "asymmetry": 0.19}}}, "ground_state": {"method": "r²SCAN", "program": "dft", "energy_above_hull_meV_per_atom": 0, "magnetic_order": "none"}, "run_times": {"this_property": ["r²SCAN single point with electric field gradients (76 atoms, 32 k-points): 18 s on 16 vCPUs (AMD EPYC)."]}}